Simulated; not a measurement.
{"formula": "KW2O5(AsO4)", "space_group": "P2_12_12_1", "property": "refractive index and optical absorption", "method": {"name": "r²SCAN by independent particles, moved to HSE06's gap, without excitons, local fields, phonons or spin–orbit coupling", "program": "dft", "known_error": "In our tests on 54 crystals with direct gaps over 1.2 eV, it missed the refractive index measured below the gap by 3% on average, while Abbe numbers were about a quarter too high, and absorption near the edge was often only half the measured."}, "notes": ["If p, d or f levels of W form a band edge, spin–orbit coupling mixes them, which can brighten a weak or forbidden transition, though not one that parity forbids, and can shrink the spread between polarisations.", "The onsets share the error of HSE06's gap. In our tests on 25 oxides of early transition metals to which it gave 2 to 4 eV, HSE06 missed the measured gap, mostly an edge of absorption, by 0.4 eV on average, and was usually too wide.", "The remaining notes are on the crystal's structure and ground state.", "The gap in r²SCAN is typically 20 to 30% too narrow, by our tests."], "structure": {"cell": {"a": 4.987, "b": 9.242, "c": 16.783}, "sites": [["K", "4a", 0.2253, 0.0491, 0.4084], ["W", "4a", 0.121, 0.0659, 0.6657], ["W", "4a", 0.1482, 0.6347, 0.4485], ["As", "4a", 0.1509, 0.2712, 0.2238], ["O", "4a", 0.0181, 0.7031, 0.8892], ["O", "4a", 0.0236, 0.2933, 0.1329], ["O", "4a", 0.0826, 0.8182, 0.2067], ["O", "4a", 0.0856, 0.6129, 0.7341], ["O", "4a", 0.1263, 0.2163, 0.9778], ["O", "4a", 0.1538, 0.4263, 0.8595], ["O", "4a", 0.1594, 0.016, 0.0903], ["O", "4a", 0.2356, 0.1008, 0.2465], ["O", "4a", 0.2485, 0.5029, 0.5142]], "relaxed_in": "r²SCAN", "starting_structure": "a measured one from the Crystallography Open Database"}, "values": {"refractive_index_at_long_wavelengths": 1.96, "electronic_permittivity": 3.84, "refractive_index_at_589_nm": 2.02, "refractive_index_at_589_nm_by_polarisation": {"along a": 2.02, "along b": 2.05, "along c": 1.99}, "birefringence_at_long_wavelengths": 0.049, "birefringence_at_589_nm": 0.054, "abbe_number": 22, "onset_of_direct_absorption_at_1_per_μm_eV": 4.0, "onset_above_band_gap_eV": 0.53, "onset_of_direct_absorption_at_10_per_μm_eV": 4.51, "direct_absorption_at_589_nm_per_μm": 0, "efficiency_of_an_ideal_solar_cell_0.5_μm_thick_by_direct_absorption_percent": 0.3}, "ground_state": {"method": "r²SCAN", "program": "dft", "energy_above_hull_meV_per_atom": 0, "magnetic_order": "none"}, "notes_on_the_results": {"notes": ["Every transition is moved up by 0.94 eV, which makes the least direct gap 3.47 eV, as in HSE06. That is also its band gap.", "The transition across r²SCAN's least direct gap, at Γ, is forbidden or nearly so: its Kane energy 2|p|²/m is under 0.01 eV. The first transition at that point whose mean Kane energy is 1 eV or more lies 1.19 eV higher.", "Direct absorption that is under 1 per μm, but can still matter in a thick piece, begins at the least direct gap of 3.47 eV.", "Some polarisation reaches 1 per μm at 3.77 eV, and at 4.04 eV all of them do, a spread of 0.27 eV. By axis, it is first reached at 4.01 eV along a, 4.04 eV along b and 3.77 eV along c. In between, the strongest absorption falls back to 0.86 per μm, at 3.92 eV.", "Up to 10 eV, the mean ε₂, smoothed by 0.1 eV, has a peak of 5.4 at 6.1 eV."]}, "run_times": {"this_property": ["HSE06 single point with band energies (52 atoms, 18 k-points, bands at 6 k-points): 71 s on 32 vCPUs (AMD EPYC).", "r²SCAN single point with independent-particle optics (52 atoms, 30 k-points, 414 bands, k·p interpolation between the k-points): 2.2 min on 16 vCPUs (AMD EPYC).", "r²SCAN single point with independent-particle optics (52 atoms, 30 k-points, 1 k-point for the optics, 123 empty bands): 67 s on 16 vCPUs (AMD EPYC).", "Together these used 91 vCPU-minutes."]}}